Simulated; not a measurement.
{"formula": "AgNpH2Cl8", "space_group": "P-1", "property": "electric field gradients and quadrupole couplings", "method": {"name": "r²SCAN+rVV10", "program": "dft", "known_error": "In our tests on 74 crystals, none a known magnet or with a U, 83 quadrupole couplings lay typically 10% from the measured ones, but small ones can be far off, and in four salts with nearly degenerate d orbitals Fe's Mössbauer splittings were mostly 1.6 to 3 times too large."}, "notes": ["The gradients are for atoms at rest. Vzz is the tensor's principal value of largest size. A coupling is the size of eQVzz/h, for the isotope's tabulated quadrupole moment Q (Stone, IAEA, INDC(NDS)-0833, 2021). A site's number counts its element's sites in the structure's order.", "Spin–orbit coupling is left out, which can move the gradients at and beside Np. In our tests it moved some heavy elements' by next to nothing, and Bi's in Bi₂Se₃ by over half.", "The gradients are those of the magnetic state, whose order, uneven filling of the orbitals or slight distortion can give a site a gradient or an asymmetry that the structure's symmetry forbids. Where it makes a site's atoms differ, the largest is given. An NQR line leaves out the hyperfine field of that order, which would split it.", "Our tests had no ²H.", "The remaining notes are on the crystal's structure and ground state.", "A partly filled 5f shell has several states in r²SCAN, and a calculation can end in one that is up to 0.1 eV per atom above the lowest, with another gap and another ranking of the magnetic orders.", "The ground state's moments on neptunium are the spins alone, without the orbital moments that spin–orbit coupling brings. The real moments on neptunium, and their order, may be quite different, or they may vanish.", "r²SCAN puts the filled 5f levels of neptunium too high and the empty ones too low, so the real gap may be much wider than r²SCAN's, as it was by 1.5 to 2 eV in our tests of three dioxides.", "r²SCAN+rVV10 can choose the wrong magnetic order, or give one to a crystal that really has none."], "caution": "The crystal's structure or ground state is in some doubt; see the notes after the results.", "structure": {"cell": {"a": 6.125, "b": 6.447, "c": 7.331, "alpha": 89.79, "beta": 89.95, "gamma": 87.69}, "sites": [["Ag", "1a", 0, 0, 0], ["Np", "1b", 0, 0, 0.5], ["H", "2i", 0.2677, 0.3579, 0.1752], ["Cl", "2i", 0.2492, 0.8279, 0.2624], ["Cl", "2i", 0.2496, 0.8304, 0.7383], ["Cl", "2i", 0.2376, 0.3089, 0.4947], ["Cl", "2i", 0.265, 0.343, -0.0013]], "relaxed_in": "r²SCAN+rVV10", "starting_structure": "a calculated one from the Alexandria database"}, "values": {"sites": {"Ag": {"Vzz_1e21_V_per_m2": -2.44, "asymmetry": 0.45}, "Np": {"Vzz_1e21_V_per_m2": null}, "H": {"Vzz_1e21_V_per_m2": 2.31, "asymmetry": 0.03, "isotope": "2H", "quadrupole_coupling_size_MHz": 0.16, "highest_NQR_line_MHz": 0.121}, "Cl1": {"Vzz_1e21_V_per_m2": -6.14, "asymmetry": 0.13, "Vzz_axis": "at 86° to its shortest bond (to Np)", "isotope": "35Cl", "quadrupole_coupling_size_MHz": 12.1, "highest_NQR_line_MHz": 6.08}, "Cl2": {"Vzz_1e21_V_per_m2": -6.32, "asymmetry": 0.1, "Vzz_axis": "at 88° to its shortest bond (to Np)", "isotope": "35Cl", "quadrupole_coupling_size_MHz": 12.5, "highest_NQR_line_MHz": 6.25}, "Cl3": {"Vzz_1e21_V_per_m2": 5.95, "asymmetry": 0.4, "Vzz_axis": "towards a neighbouring Np", "isotope": "35Cl", "quadrupole_coupling_size_MHz": 11.8, "highest_NQR_line_MHz": 6.04}, "Cl4": {"Vzz_1e21_V_per_m2": 29.1, "asymmetry": 0.23, "Vzz_axis": "towards a neighbouring H", "isotope": "35Cl", "quadrupole_coupling_size_MHz": 57.5, "highest_NQR_line_MHz": 29.0}}}, "ground_state": {"method": "r²SCAN+rVV10", "program": "dft", "energy_above_hull_meV_per_atom": 17, "magnetic_order": "antiferromagnetic", "kind_of_order_is_decided_in_this_method": false}, "notes_on_the_results": {"notes": ["In 10²¹ V/m², Vzz comes out as +9.14 (asymmetry 0.79) at Np. That isn't given as a value, since the f shell may be partly filled, and this calculation can't be relied on for which of its orbitals are filled.", "By Löwdin's projections, Cl1's p orbital along the axis of Vzz holds 1.84 electrons, and the two across it 1.73 each on average; Cl2's p orbital along the axis of Vzz holds 1.83 electrons, and the two across it 1.73 each on average; Cl4's p orbital along the axis of Vzz holds 1.40 electrons, and the two across it 1.96 each on average. These counts move charge from anions to cations, so they compare only between sites with like neighbours, and to about 0.03 electron. In our tests such counts followed large changes of a gradient, but not always those of about 10%.", "The remaining notes are on the crystal's structure and ground state.", "The magnetic order is undecided, since the lowest states are too close to rank with confidence.", "The gap depends on the order: in r²SCAN+rVV10 and on the same k-points, another state, with a net moment of 2.0 μB per formula unit, has a gap that is 0.07 eV narrower."]}, "run_times": {"this_property": ["r²SCAN+rVV10 single point with electric field gradients (24 atoms, 72 k-points, spin-polarised): 5.5 min on 16 vCPUs (Intel Xeon).", "r²SCAN+rVV10 single point (24 atoms, 72 k-points, spin-polarised): 7.2 min on 16 vCPUs (Intel Xeon).", "Together these used 3.4 vCPU-hours."]}}